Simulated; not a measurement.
{"formula": "In2RhS4", "space_group": "Imma", "property": "lattice thermal conductivity", "of": {"temperature_K": 600}, "method": {"name": "the phonons' Boltzmann equation with three-phonon, four-phonon and isotope scattering but none by electrons, and wave-like tunnelling between branches, on forces from r²SCAN", "program": "The DFT code, phono3py 4.13 and FourPhonon 1.3, with our own scripts for the force constants", "known_error": "In our test on six metals, against the lattice's part in published calculations that have the electrons' scattering, three came within 15% and three were about 2 to 4 times too high, and four carbides and nitrides that we checked for their high values were 4 to 9 times too high."}, "notes": ["The crystal is taken as perfectly ordered, and any mixing of its elements on one kind of site, as in a solid solution, would usually lower the conductivity, and greatly if their masses differ widely.", "The conductivity is a mean over directions, for the perfect lattice as it is at 0 K, whether or not that survives to this temperature.", "The force constants were fitted to the forces in 100 randomly displaced supercells, without the long-range forces of Born charges, which need a gap.", "In r²SCAN the crystal has no gap, or one of under 0.1 eV. Heat that electrons carry, which is most of a good metal's, is left out, and so is their scattering of phonons. In our test, InAs, InSb and black phosphorus, whose calculated gaps are under 0.1 eV, came within 13% of their measured conductivities. Cu, TiC and θ-TaN came within 15% of the lattice's part in published calculations that have that scattering, but W was 4 times as high. Al was about 2 to 3.5 times as high as published even without it. TiN, HfN, TaC and NbC, which were checked for their high values, were 4 to 9 times as high as published lattice parts.", "The strongest bonds set the cubic forces' share, which says little of a loosely held atom.", "The carriers' medians are weighted by the heat that each mode carries, and that of the free path needn't be the product of the other two. These medians follow whichever modes still carry the heat, so more scattering can raise them.", "Branches are counted from the lowest at each wavevector.", "The phonons' mesh has 630 wavevectors, and a listed mode's share of the heat is that of all its equivalent wavevectors together. The modes nearest Γ also stand for the longer waves that the mesh misses, so their shares, and those of the lowest frequencies, depend on the mesh.", "Tunnelling between branches is in the conductivity, and is left out of the shares of the heat and of the medians.", "An element's sites are numbered in the order in which the structure lists them.", "The heat capacity and the diffusivity too are the vibrations' alone.", "The supercells' electrons are smeared by 0.2 eV, which weakens any anomaly that comes from the Fermi surface.", "Wavevectors q are in the reciprocal axes of the conventional cell."], "caution": "Some of these results are doubtful; see the notes after them.", "values": {"conductivity_W_per_m_K": 1.8, "conductivity_by_axis_W_per_m_K": {"a": 1.8, "b": 2.0, "c": 1.7}, "isotopically_pure_conductivity_W_per_m_K": 1.8, "conductivity_in_100_nm_grains_W_per_m_K": 1.4, "conductivity_by_axis_within_one_100_nm_grain_W_per_m_K": {"a": 1.4, "b": 1.5, "c": 1.2}, "frequency_below_which_heat_is_carried_in_100_nm_grains_cm-1": {"50%": 47, "90%": 149}, "percent_of_heat_by_the_lowest_three_branches_in_100_nm_grains": 60, "lattice_thermal_diffusivity_mm2_per_s": 0.96, "isochoric_heat_capacity_MJ_per_m3_K": 1.9, "heat_carriers": {"median_free_path_nm": 26, "median_speed_km_per_s": 2.1, "median_lifetime_ps": 10, "percent_of_heat_capacity_that_carries_half_the_heat": 0.56}, "frequency_below_which_heat_is_carried_cm-1": {"50%": 37, "90%": 127}, "percent_of_heat_by_frequency_cm-1": {"0 to 20": 21, "20 to 40": 32, "40 to 60": 18, "60 to 80": 6, "80 to 100": 6, "100 to 120": 6, "120 to 140": 3, "140 to 160": 3, "160 to 180": 1, "over 180": 4}, "percent_of_heat_by_branch": {"1": 18, "2": 30, "3": 23, "4": 1, "5": 3, "6": 2, "7 to 42": 22}, "modes_that_carry_the_most_heat": [{"branch": 2, "at": "q = (0, 1/7, 0)", "equivalent_wavevectors": 2, "frequency_cm-1": 17, "speed_km_per_s": 2.7, "lifetime_ps": 100, "percent_of_heat": 4.1}, {"branch": 3, "at": "q = (1/9, 0, 0)", "equivalent_wavevectors": 2, "frequency_cm-1": 24, "speed_km_per_s": 4.7, "lifetime_ps": 42, "percent_of_heat": 3.7}, {"branch": 2, "at": "q = (0, 0, 1/5)", "equivalent_wavevectors": 2, "frequency_cm-1": 18, "speed_km_per_s": 2.6, "lifetime_ps": 86, "percent_of_heat": 3.5}, {"branch": 3, "at": "q = (0, 0, 1/5)", "equivalent_wavevectors": 2, "frequency_cm-1": 27, "speed_km_per_s": 4.0, "lifetime_ps": 31, "percent_of_heat": 2.9}, {"branch": 3, "at": "q = (0, 1/7, 1/5)", "equivalent_wavevectors": 4, "frequency_cm-1": 44, "speed_km_per_s": 4.7, "lifetime_ps": 14, "percent_of_heat": 2.8}, {"branch": 2, "at": "q = (1/9, 0, 1/5)", "equivalent_wavevectors": 4, "frequency_cm-1": 19, "speed_km_per_s": 2.4, "lifetime_ps": 51, "percent_of_heat": 2.8}, {"branch": 3, "at": "q = (0, 1/7, 0)", "equivalent_wavevectors": 2, "frequency_cm-1": 30, "speed_km_per_s": 4.7, "lifetime_ps": 21, "percent_of_heat": 2.5}, {"branch": 3, "at": "q = (1/9, 1/7, 0)", "equivalent_wavevectors": 4, "frequency_cm-1": 35, "speed_km_per_s": 4.3, "lifetime_ps": 14, "percent_of_heat": 2.2}], "heat_capacity_weighted_anharmonic_linewidth_percent_of_frequency": 3.9, "cubic_forces_at_classical_thermal_displacements_percent_of_harmonic": 27, "four_phonon_percent_of_heat_carrying_phonons_scattering": 10, "tunnelling_percent_of_conductivity": 13}, "structure": {"cell": {"a": 7.461, "b": 7.73, "c": 10.341}, "sites": [["In", "4a", 0, 0, 0], ["In", "4e", 0, 0.25, 0.638], ["Rh", "4c", 0.25, 0.25, 0.25], ["S", "8h", 0, 0.0483, 0.2485], ["S", "8i", 0.2376, 0.25, 0.0184]], "relaxed_in": "r²SCAN", "starting_structure": "a calculated one from the Alexandria database"}, "ground_state": {"method": "r²SCAN", "program": "dft", "energy_above_hull_meV_per_atom": 45, "magnetic_order": "none"}, "notes_on_the_results": {"notes": ["Its phonons live so long that scattering by electrons, which is left out, may well dominate. So the conductivity may be several times too high, and fall too fast with temperature.", "The conductivity would be 9% higher without four-phonon scattering, and unchanged in the relaxation-time approximation.", "Our own correction for the longest sound waves, which phono3py's mesh samples poorly, gives 14% of the conductivity.", "The grains' walls are taken to scatter every phonon. The conductivity in grains includes 0.24 W/(m K) of tunnelling, which was calculated again with the walls' scattering added to the modes' widths. The values by axis within one grain include tunnelling.", "Tunnelling isn't calculated again for the mean values without four-phonon scattering and with one isotope of each element, but is held at 0.24 W/(m K).", "By the fitted force constants, the lowest optical mode at Γ is 64 cm⁻¹, moving the atoms mostly along a, with 84% of its kinetic energy on In (84% on In1) and 11% on S; and the lowest mode of the waves that double the cell, at q = (0, 1/2, 1/2), is 30 cm⁻¹, with 44% of its kinetic energy on In (25% on In2 and 19% on In1), 28% on S (20% on S1) and 28% on Rh. Under 40 cm⁻¹ the fit can be off by tens of cm⁻¹, and can hide a weak instability. A mode can be low because its atoms are heavy, so these shares needn't show which atom is held most loosely. But a separate calculation by frozen waves gave 14 cm⁻¹ for the lowest mode of the waves that double the cell. So at least one of the two calculations is off there, and the conductivity may be too.", "In its harmonic spectrum, by frozen waves, a mode at Γ or on the zone's boundary is too soft, beside the calculation's noise, to be sure of its frequency or that it's real."]}, "run_times": {"this_property": ["Drawing of randomly displaced supercells: 2 s on 4 vCPUs (AMD EPYC).", "r²SCAN single point, 104 runs: from 15 s (56 atoms, 16 k-points) to 70 s (70 atoms, 36 k-points) on 16 vCPUs, summing to 53 min.", "phono3py and FourPhonon, phonon Boltzmann transport with three-phonon scattering and randomly sampled four-phonon processes, after a fit of force constants to given forces (14 atoms, 630 three-phonon q-points): 4.1 min on 16 vCPUs (AMD EPYC).", "Together these used 15 vCPU-hours."]}}